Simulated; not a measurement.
{"step": "CH3Cl* → CH3* + Cl*", "face": "Mo₅Si₃(110)", "about": "Part of a network of reactions for the thermal atomic layer deposition of Mo5Si3 on itself. The slab was cut from the crystal at rev-vdW-DF2's lattice (a = 9.661, c = 4.905 Å), and is 6.8 Å thick, with its lowest 39% of atoms held and Si outermost. In rev-vdW-DF2 it had the lowest surface energy of 18 endings of 3 low-index faces that aren't polar, each in its smallest cell, at chemical potentials midway between those of the film's equilibria with its two neighbouring solids. In rev-vdW-DF2's tests of this slab with Cl, CO and an adatom, a finer k-mesh than the energies' moved an energy of adsorption by up to 0.01 eV (0.7%), a wider cell (where the site was the same) by 0.010 eV (0.5%), and more held layers by 0.11 eV (5.8%), where the percentages are of those energies' mean size.", "method": "Plane-wave PAW DFT in our DFT code. rev-vdW-DF2 made the structures and vibrations, from starts that learned potentials proposed, and r²SCAN+rVV10, optB88-vdW and RPBE are single points on those structures. optB88-vdW is close kin to rev-vdW-DF2, so their agreement shows little, and RPBE has no dispersion, so it binds large fragments too weakly. A star marks what is adsorbed. Each fragment is alone in its cell on a clean face, where a film that grows is crowded and rough. Energies are electronic, with no zero-point energy unless they say so. The slab is Mo30Si24, with its lowest 21 atoms held, in a cell of 1.01 nm² by 22.5 Å, with a dipole correction. Its k-mesh is 2×2 shifted for structures and 3×3 for energies, which are extrapolated from a Gaussian smearing of 0.2 eV. Each energy had a search for lower electronic states. rev-vdW-DF2's also tested for a magnet, and the other methods have spin only where it found one. Wavenumbers are with the slab held still, so by the reduced mass the stretch of a bond to one of its atoms is too low, by up to about half where that atom is much the lighter. Reactants and products are each at their lowest found, and apart, from runs that aren't among those timed here. Free molecules and solids were relaxed in rev-vdW-DF2 too, in cells and meshes of their own, and each method has one cutoff for them and the slab. Atoms count as bonded within 1.22 times the sum of their covalent radii plus 0.1 Å, and hollows of different stacking aren't told apart.", "search": "The learned potential PET-MAD began 18 scans and 40 guesses with the bonds half made, and refined the lowest, which it also tried at 24 other places. Another learned potential climbed from 32 copies of the lowest tops. DFT tried 3 of the lowest paths, and a lower one may exist. Moves between sites and conformers are taken to be faster than the step. One calculator jumped between all these structures, which is the likely cause of any warning on its trajectory's energy.", "known_errors": ["Against 15 barriers of small molecules on Ru, Rh, Ir and NiAl, derived from measurements (three are those of functionals that match molecular beams, one of them RPBE), the mean absolute error was 0.41 eV (46% of the mean size) in rev-vdW-DF2, 0.50 (55%) in r²SCAN+rVV10, 0.35 (39%) in optB88-vdW and 0.16 (18%) in RPBE. On average rev-vdW-DF2 put the 7 from the gas 0.56 eV (77%) too low, the 5 splittings on the surface 0.29 eV (31%) too low and the 3 recombinations 0.28 eV (22%) too high. In rev-vdW-DF2, 29 differences between them of over 0.2 eV (0.87 on average) were 58% off, and 86% had the right sign. So rev-vdW-DF2 missed our pass mark (0.2 eV and 25%, with differences under 50% off and 85% right in sign). RPBE met it. Trends between faces are barely tested. No measured case had a halogen, a precursor or a large ligand, or was on Mo or a silicide.", "A random 162 steps were searched again on PET-MAD alone, about three times as hard and from another seed. In rev-vdW-DF2 its top was over 0.1 eV lower (about 14% of a typical barrier) in 24, and that much higher in 11. Only 10 of the lower ones were converged saddles that lead to the products, and those were at most 0.5 eV lower.", "As a test of the program alone, VASP made r²SCAN+rVV10 single points on the same structures for 1099 steps of smaller fragments without spin. Its barriers differed from our DFT code's by a mean 0.004 eV (0.6% of their mean size), and by at most 0.03."], "outcome": "The top is a saddle that was converged on DFT's forces, with a negative curvature along its mode. DFT relaxations from its two sides gave the structures before and after it. Those could stop at 0.05 eV/Å, so either may be a shelf and no true minimum.", "top_above_the_reactants_eV": {"rev-vdW-DF2": 0.39, "r²SCAN+rVV10": 0.33, "optB88-vdW": 0.32, "RPBE": 0.33, "range": "0.07 eV, 20% of their mean size (0.07 eV without RPBE)"}, "top_above_the_free_molecule_eV": {"rev-vdW-DF2": -0.06, "r²SCAN+rVV10": -0.2, "optB88-vdW": -0.14, "RPBE": 0.62, "range": "0.82 eV, 322% of their mean size (0.14 eV without RPBE)", "signs": "differ, but only by RPBE's"}, "reaction_energy_eV": {"rev-vdW-DF2": -1.92, "r²SCAN+rVV10": -2.0, "optB88-vdW": -1.93, "RPBE": -1.79, "range": "0.21 eV, 11% of their mean size (0.08 eV without RPBE)", "signs": "agree"}, "rates": {"about": "By transition-state theory, at kT/h over the highest in free energy of the top and the two sides, with no tunnelling, diffusion or count of equivalent paths. Where two fragments meet, a constant is per site, and is to be multiplied by both coverages. The adsorbate's atoms vibrate harmonically on a rigid slab, with imaginary modes and those under 50 cm⁻¹ raised to that, which understates the entropy of what is loosely bound.", "°C": [200, 300, 400], "forward": {"rev-vdW-DF2_zero_point_change_to_the_top_eV": -0.11, "rev-vdW-DF2_prefactor_over_the_top_at_300_°C_per_s": "3.2e+13", "log10_rate_constant_per_s": {"rev-vdW-DF2": [10.5, 11.1, 11.5], "r²SCAN+rVV10": [11.1, 11.6, 12.0], "optB88-vdW": [11.2, 11.7, 12.1], "RPBE": [11.1, 11.6, 12.0], "range": [0.7, 0.6, 0.6], "range_without_RPBE": [0.7, 0.6, 0.6]}}, "backward": {"rev-vdW-DF2_zero_point_change_to_the_top_eV": -0.06, "rev-vdW-DF2_prefactor_over_the_top_at_300_°C_per_s": "2.6e+14", "log10_rate_constant_per_s": {"rev-vdW-DF2": [-9.6, -5.3, -2.3], "r²SCAN+rVV10": [-10.0, -5.6, -2.5], "optB88-vdW": [-9.0, -4.8, -1.8], "RPBE": [-7.6, -3.6, -0.9], "range": [2.4, 2.0, 1.6], "range_without_RPBE": [1.0, 0.8, 0.7]}}, "from_the_gas": {"about": "Of an ideal gas that is trapped at every collision, and then either leaves or takes this step, on 15 sites a nm².", "collisions_per_site_and_s_at_10_Pa": [11000.0, 10000.0, 9500.0], "log10_chance_per_collision": {"rev-vdW-DF2": [-1.1, -1.2, -1.1], "r²SCAN+rVV10": [-0.1, -0.2, -0.3], "optB88-vdW": [-0.4, -0.6, -0.6], "RPBE": [-8.3, -7.0, -6.1], "range": [8.2, 6.8, 5.8], "range_without_RPBE": [1.0, 1.0, 0.8]}}}, "in_rev-vdW-DF2": {"apart": {"CH3Cl*": "Cl to 2 Mo", "CH3*": "C to 2 Mo; H to 1 Mo", "Cl*": "Cl to 2 Mo"}, "along_the_path": {"before": {"eV_against_the_top_on_the_structures_mesh": -0.37, "parting_C1–Cl5_Å": 1.86, "bonded": "Cl to 2 Mo"}, "top": {"eV_against_the_top_on_the_structures_mesh": 0.0, "parting_C1–Cl5_Å": 2.52, "bonded": "Cl to 2 Mo"}, "after": {"eV_against_the_top_on_the_structures_mesh": -2.28, "parting_C1–Cl5_Å": 4.9, "bonded": "C to 2 Mo; H to 1 Mo; Cl to 2 Mo"}}, "at_the_top": {"bonds_to_the_slab_Å": {"Cl5–Mo(s)": [2.48, 2.48]}, "own_bonds_Å": {"C1–H2": 1.09, "C1–H3": 1.09, "C1–H4": 1.09}, "bader_charge_e": -0.39, "bader_charges_e": {"C1": -0.07, "H2": 0.05, "H3": 0.05, "H4": 0.05, "Cl5": -0.49}, "work_function_eV": {"clean": 4.92, "with_it": 4.59}, "d_band_centre_of_the_bonded_atoms_when_clean_eV": -0.32, "moment_of_the_cell_μB": 0.64, "largest_move_of_a_slab_atom_Å": 0.14, "wavenumbers_cm-1": "185i 63 64 80 106 176 244 459 461 782 1358 1361 3013 3183 3191", "structure_Å": "C1 0.00 0.00 2.66; H2 -0.45 0.37 3.58; H3 0.95 0.42 2.33; H4 -0.29 -0.98 2.28; Cl5 -1.49 1.39 1.18; Mo(s) -0.50 2.32 -0.90; Mo(s) -2.35 0.33 -0.90"}}, "notes": ["In RPBE the reactant lies above the free molecule at this structure, so that method's rates here mean little.", "No barrier was sought between the gas and its adsorbed state."], "run_times": ["a search for a fragment's poses with the learned potential PET-MAD (59 atoms): 156 s on 16 vCPUs (AMD EPYC).", "a search for a step's saddles with the learned potential PET-MAD (59 atoms): 2,120 s on 16 vCPUs (Intel Xeon).", "rev-vdW-DF2 search for a saddle and its ends in our DFT code, with the learned potential PET-MAD choosing the steps, 2 runs (59 atoms): 601 to 1,081 s each on 16 vCPUs (Intel Xeon).", "rev-vdW-DF2 relaxation of a slab in our DFT code (54 atoms): 20 s on 16 vCPUs (AMD EPYC).", "rev-vdW-DF2 single point on a slab in our DFT code, with a search for lower electronic states, 4 runs (54 to 59 atoms): 14 to 500 s each on 16 vCPUs (AMD EPYC, Intel Xeon).", "r²SCAN+rVV10 single point on a slab in our DFT code, with a search for lower electronic states, 3 runs (54 to 59 atoms): 105 to 197 s each on 16 vCPUs (AMD EPYC, Intel Xeon).", "optB88-vdW single point on a slab in our DFT code, with a search for lower electronic states, 3 runs (54 to 59 atoms): 19 to 233 s each on 16 vCPUs (AMD EPYC).", "RPBE single point on a slab in our DFT code, with a search for lower electronic states, 3 runs (54 to 59 atoms): 16 to 158 s each on 16 vCPUs (AMD EPYC, Intel Xeon).", "searches for saddles and their ends with a learned potential, and not DFT (59 atoms): 46 s on one shared H100.", "rev-vdW-DF2 force constants of an adsorbate by finite differences in our DFT code, 2 runs (59 atoms): 273 to 1,804 s each on 16 vCPUs (AMD EPYC, Intel Xeon)."]}